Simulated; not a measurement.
{"formula": "Ag2ZnP2O7", "space_group": "P4_2/mnm", "property": "phonon spectrum", "method": {"name": "harmonic phonons by finite displacements in r²SCAN", "program": "Our DFT code for the forces and phonopy 4.13 for the interpolation, with our own scripts for the force constants and sums", "known_error": "In our tests of r²SCAN, 11 of 136 crystals with a measured structure had an imaginary mode, and in 7 crystals whose lowest mode was at 20i to 73i cm⁻¹, VASP's lay within 9 cm⁻¹ of it."}, "notes": ["The force constants are from frozen waves at 6 distinct wavevectors, on a superlattice that is at least 15 Å across.", "The LO–TO splitting is from Born charges and ε∞ found by perturbation theory in our DFT code with r²SCAN.", "The zone's boundary is listed only where a wave doubles the cell.", "The dispersion's lines are in the reciprocal axes of the conventional cell, and run from Γ up to the wave that doubles the primitive cell. A point with * is interpolated, which is least sure for the lowest branches, and can make a real mode imaginary. At ζ = 0 the longitudinal modes have their shift for that direction. A mode with * that lies below the lowest calculated one may be the interpolation's own error. Only the lowest and the highest modes are listed, and … stands for the rest.", "A negative frequency is an imaginary one.", "The remaining notes are on the crystal's structure and ground state.", "r²SCAN puts Cu's and Ag's filled d levels too high, so such a compound's gap is typically 0.8 to 1.5 eV too narrow, and can close."], "caution": "Some of these results are doubtful; see the notes after them.", "structure": {"cell": {"a": 7.774, "c": 10.394}, "sites": [["Ag", "4f", 0.1375, 0.1375, 0], ["Ag", "4g", 0.3, 0.7, 0], ["Zn", "4d", 0, 0.5, 0.25], ["P", "8j", 0.362, 0.362, 0.2087], ["O", "4e", 0, 0, 0.3464], ["O", "8j", 0.3653, 0.3653, 0.3537], ["O", "16k", 0.0803, 0.6927, 0.3524]], "relaxed_in": "r²SCAN", "starting_structure": "a measured one from the Crystallography Open Database"}, "values": {"has_imaginary_modes": true, "most_imaginary_frequency_cm-1": -96, "most_imaginary_at": "X", "highest_frequency_cm-1": 1209, "optical_frequencies_at_gamma_cm-1": [-93, -93, -74, -74, -20, -12, 9, 9, 13, 13, 36, 42, 56, 56, 57, 57, 59, 65, 65, 66, 70, 74, 74, 74, 76, 82, 85, 87, 98, 98, 100, 101, 102, 104, 104, 107, 111, 111, 113, 115, 119, 119, 122, 127, 127, 142, 142, 142, 159, 159, 174, 192, 197, 208, 211, 213, 215, 217, 222, 243, 245, 245, 247, 256, 256, 292, 304, 304, 310, 311, 316, 316, 318, 318, 324, 336, 336, 418, 436, 452, 457, 457, 465, 472, 472, 480, 483, 485, 492, 492, 494, 495, 496, 499, 500, 500, 504, 523, 523, 536, 536, 577, 577, 595, 595, 609, 610, 617, 634, 666, 669, 682, 695, 898, 898, 910, 910, 1004, 1004, 1008, 1008, 1015, 1019, 1024, 1029, 1052, 1057, 1057, 1066, 1071, 1071, 1105, 1105, 1116, 1120, 1127, 1129, 1129, 1137, 1144, 1209], "frequencies_at_zone_boundary_cm-1": {"X": [-96, -96, -79, -79, -15, -15, 16, 16, 30, 30, 39, 39, 45, 45, 58, 58, 62, 62, 65, 65, 69, 69, 70, 70, 78, 78, 84, 84, 84, 84, 87, 87, 88, 88, 93, 93, 104, 104, 107, 107, 113, 113, 118, 118, 121, 121, 134, 134, 144, 144, 165, 165, 176, 176, 207, 207, 212, 212, 219, 219, 228, 228, 230, 230, 236, 236, 252, 252, 298, 298, 302, 302, 311, 311, 315, 315, 317, 317, 338, 338, 438, 438, 456, 456, 460, 460, 474, 474, 485, 485, 490, 490, 492, 492, 499, 499, 501, 501, 518, 518, 520, 520, 534, 534, 576, 576, 594, 594, 611, 611, 627, 627, 666, 666, 689, 689, 905, 905, 926, 926, 1005, 1005, 1009, 1009, 1013, 1013, 1025, 1025, 1054, 1054, 1068, 1068, 1087, 1087, 1113, 1113, 1121, 1121, 1121, 1121, 1139, 1139, 1175, 1175], "M": [-95, -95, -81, -81, -17, -17, 17, 17, 37, 37, 43, 43, 46, 46, 49, 49, 53, 53, 62, 62, 64, 64, 68, 68, 74, 74, 77, 77, 77, 77, 79, 79, 90, 90, 96, 96, 102, 102, 107, 107, 111, 111, 129, 129, 133, 133, 133, 133, 151, 151, 164, 164, 196, 196, 199, 199, 217, 217, 223, 223, 224, 224, 231, 231, 232, 232, 260, 260, 284, 284, 296, 296, 306, 306, 316, 316, 330, 330, 336, 336, 450, 450, 451, 451, 465, 465, 468, 468, 488, 488, 489, 489, 491, 491, 491, 491, 500, 500, 503, 503, 521, 521, 537, 537, 576, 576, 593, 593, 612, 612, 631, 631, 667, 667, 690, 690, 910, 910, 927, 927, 1005, 1005, 1009, 1009, 1012, 1012, 1023, 1023, 1054, 1054, 1065, 1065, 1091, 1091, 1115, 1115, 1117, 1117, 1133, 1133, 1140, 1140, 1162, 1162], "A": [-93, -93, -83, -83, -18, -18, 17, 17, 37, 37, 43, 43, 50, 50, 56, 56, 60, 60, 63, 63, 64, 64, 65, 65, 66, 66, 73, 73, 86, 86, 87, 87, 92, 92, 94, 94, 109, 109, 115, 115, 117, 117, 126, 126, 132, 132, 134, 134, 147, 147, 150, 150, 200, 200, 209, 209, 213, 213, 214, 214, 223, 223, 230, 230, 240, 240, 253, 253, 285, 285, 295, 295, 307, 307, 324, 324, 327, 327, 330, 330, 450, 450, 452, 452, 465, 465, 467, 467, 489, 489, 491, 491, 491, 491, 494, 494, 496, 496, 500, 500, 528, 528, 531, 531, 579, 579, 591, 591, 613, 613, 630, 630, 668, 668, 689, 689, 914, 914, 921, 921, 1006, 1006, 1008, 1008, 1013, 1013, 1022, 1022, 1054, 1054, 1065, 1065, 1091, 1091, 1124, 1124, 1126, 1126, 1132, 1132, 1134, 1134, 1156, 1156], "R": [-93, -93, -84, -84, -14, -14, 11, 11, 38, 38, 39, 39, 53, 53, 54, 54, 63, 63, 66, 66, 68, 68, 73, 73, 75, 75, 83, 83, 84, 84, 92, 92, 96, 96, 97, 97, 101, 101, 107, 107, 116, 116, 125, 125, 128, 128, 134, 134, 140, 140, 144, 144, 188, 188, 196, 196, 221, 221, 221, 221, 222, 222, 232, 232, 237, 237, 244, 244, 300, 300, 303, 303, 310, 310, 311, 311, 324, 324, 333, 333, 442, 442, 448, 448, 467, 467, 472, 472, 487, 487, 491, 491, 492, 492, 498, 498, 506, 506, 509, 509, 520, 520, 528, 528, 579, 579, 593, 593, 615, 615, 625, 625, 668, 668, 688, 688, 911, 911, 916, 916, 1005, 1005, 1008, 1008, 1015, 1015, 1023, 1023, 1060, 1060, 1060, 1060, 1098, 1098, 1099, 1099, 1126, 1126, 1127, 1127, 1145, 1145, 1170, 1170], "Z": [-89, -89, -80, -80, -16, -16, -16, -16, 6, 6, 22, 22, 38, 38, 56, 56, 59, 59, 65, 65, 68, 68, 70, 70, 74, 74, 76, 76, 78, 78, 93, 93, 94, 94, 97, 97, 111, 111, 111, 111, 114, 114, 121, 121, 122, 122, 133, 133, 143, 143, 144, 144, 173, 173, 201, 201, 204, 204, 220, 220, 225, 225, 237, 237, 247, 247, 254, 254, 298, 298, 306, 306, 315, 315, 320, 320, 324, 324, 330, 330, 426, 426, 457, 457, 461, 461, 472, 472, 484, 484, 488, 488, 495, 495, 496, 496, 497, 497, 500, 500, 526, 526, 533, 533, 578, 578, 594, 594, 612, 612, 630, 630, 670, 670, 690, 690, 901, 901, 905, 905, 1005, 1005, 1008, 1008, 1018, 1018, 1026, 1026, 1057, 1057, 1058, 1058, 1071, 1071, 1111, 1111, 1124, 1124, 1127, 1127, 1132, 1132, 1205, 1205]}, "dispersion_cm-1": {"(ζ, 0, 0)": {"ζ = 0": [-93, -93, -74, -70, -20, -12, 0, 0, 0, 9, 13, 13, 20, 36, 42, 56, 56, 57, 59, 59, "…", 1129, 1137, 1142, 1144, 1209], "ζ = 1/4*": [-94, -94, -76, -74, -18, -13, 7, 12, 19, 30, 32, 37, 41, 43, 50, 56, "…", 1127, 1138, 1140, 1154, 1198], "ζ = 1/2": [-96, -96, -79, -79, -15, -15, 16, 16, 30, 30, 39, 39, 45, 45, 58, 58, 62, 62, 65, 65, 69, 69, 71, 71, 78, 78, 83, 83, 84, 84, "…", 1113, 1113, 1121, 1121, 1121, 1121, 1139, 1139, 1175, 1175]}, "(ζ, ζ, 0)": {"ζ = 0": [-93, -93, -74, -70, -20, -12, 0, 0, 0, 9, 13, 13, 20, 36, 42, 56, 56, 57, 59, 59, "…", 1129, 1137, 1142, 1144, 1209], "ζ = 1/4*": [-99, -90, -85, -71, -19, -15, 13, 19, 19, 34, 35, 39, 41, 49, 52, "…", 1131, 1139, 1139, 1155, 1189], "ζ = 7/24*": [-99, -91, -85, -73, -19, -16, 14, 18, 25, 36, 36, 38, 43, 49, 53, "…", 1131, 1139, 1139, 1157, 1183], "ζ = 1/2": [-95, -95, -81, -81, -17, -17, 17, 17, 37, 37, 43, 43, 46, 46, 49, 49, 53, 53, 62, 62, 64, 64, 68, 68, 74, 74, 77, 77, 77, 77, "…", 1115, 1115, 1117, 1117, 1133, 1133, 1140, 1140, 1162, 1162]}, "(0, 0, ζ)": {"ζ = 0": [-93, -93, -74, -74, -20, -12, 0, 0, 0, 9, 9, 13, 13, 36, 42, 56, 56, 57, 57, 59, 65, 65, 66, 70, "…", 1129, 1129, 1137, 1144, 1201, 1209], "ζ = 1/4*": [-91, -91, -77, -77, -19, -13, -13, -13, 7, 7, 20, 20, 37, 37, 41, 56, 56, 58, 58, 64, 65, 65, 67, 70, "…", 1127, 1127, 1134, 1141, 1202, 1208], "ζ = 1/2": [-89, -89, -80, -80, -16, -16, -16, -16, 6, 6, 22, 22, 38, 38, 56, 56, 59, 59, 65, 65, 68, 68, 70, 70, 74, 74, 76, 76, 78, 78, "…", 1111, 1111, 1124, 1124, 1127, 1127, 1132, 1132, 1205, 1205]}}, "density_of_states": {"bin_width_cm-1": 100, "percent_of_modes": [21, 13, 11, 7, 12, 8, 6, 0, 0, 3, 10, 7, 0], "percent_imaginary": 4.2}, "mean_frequency_cm-1": null, "zero_point_energy_meV_per_atom": null, "vibrational_entropy_J_per_K_mol_atoms": null, "isochoric_heat_capacity_J_per_K_mol_atoms": null}, "ground_state": {"method": "r²SCAN", "program": "our DFT code", "energy_above_hull_meV_per_atom": 18, "magnetic_order": "none"}, "notes_on_the_results": {"notes": ["There are imaginary modes at 6 of the 6 wavevectors that were calculated. The lowest calculated mode is 96i cm⁻¹ at X. It has 94% of its kinetic energy on O, and moves the atoms mostly perpendicular to c. O moves furthest. So the crystal would distort at 0 K, unless zero-point motion prevents it. Heat can make such a structure stable, which harmonic phonons can't show.", "The optical frequencies at Γ are without the shift of the longitudinal modes, which takes none above the highest.", "The sums over the modes don't count as values, since they need every mode to be real. With every imaginary mode, which is 4.2% of all, taken as a real one of the same size, the sums over the zone give a mean frequency of 419 cm⁻¹, a zero-point energy of 78.0 meV per atom, and at 298 K an entropy of 24.8 and a heat capacity of 17.6 J/(K·mol of atoms). The lowest gap in the spectrum runs from 264 to 284 cm⁻¹."]}, "run_times": {"this_property": ["Our DFT code, r²SCAN single point (48 atoms, 32 k-points): 70 s on 4 vCPUs (AMD EPYC).", "Our DFT code, r²SCAN single point, 92 runs: from 25 s (48 atoms, 32 k-points) to 1.8 min (96 atoms, 16 k-points) on 16 vCPUs, summing to 97 min.", "Our DFT code, r²SCAN DFPT permittivity and Born charges with their ground state (48 atoms, 36 k-points, further k-points of its own for the field's response): 51 s on 16 vCPUs (AMD EPYC).", "phonopy, phonon spectrum and thermal properties from given force constants (48 atoms): 9 s on 4 vCPUs (AMD EPYC).", "phonopy, phonon density of states from given force constants (48 atoms): 3 s on 4 vCPUs (AMD EPYC).", "phonopy, phonon dispersion from given force constants (48 atoms): 3 s on 4 vCPUs (AMD EPYC).", "Together these used 26 vCPU-hours."]}}